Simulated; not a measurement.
{"formula": "Ti3CoPt2", "space_group": "P4/mmm", "property": "Bader charges", "method": {"name": "r²SCAN, with Bader's analysis of the density", "program": "our DFT code", "known_error": "In our tests on over 100 crystals, our DFT code's and VASP's mean charges of an element differed by 0.01 e in the median, and by about 0.3 e at most, in perchlorates, where our DFT code's match a calculation with all the electrons."}, "notes": ["Sites are numbered by element in the order of the structure's list, and are given only where an element's atoms differ by 0.05 e or more.", "A Bader charge is not an oxidation state: in a salt it's usually smaller, and in an alloy it also counts how the atoms share the space.", "Our own script averages the atoms' charges, and gives any maximum of the density on a bond between two like atoms of a non-metal or metalloid to those atoms.", "Electrons between the atoms, as in an electride, count as an atom's unless the density has a maximum there.", "The values leave out spin–orbit coupling.", "The remaining notes are on the crystal's structure and ground state.", "r²SCAN puts the magnetic metals Cr, Fe and Co too low in energy beside many of their compounds, so one that has been made can seem unstable, most of all where that element is among its competing phases.", "r²SCAN can give a metal moments that are too large, or that the real one lacks, and can choose the wrong order."], "caution": "The crystal's structure or ground state is in some doubt; see the notes after the results.", "values": {"mean_charges_e": {"Ti": 1.38, "Co": -1.27, "Pt": -1.44}, "charges_of_unlike_sites_e": {"Ti1": 1.42, "Ti2": 1.37}, "mean_basin_volumes_Å3": {"Ti": 9.8, "Co": 16.1, "Pt": 21.5}}, "structure": {"cell": {"a": 2.894, "c": 10.559}, "sites": [["Ti", "1a", 0, 0, 0], ["Ti", "2g", 0, 0, 0.3547], ["Co", "1d", 0.5, 0.5, 0.5], ["Pt", "2h", 0.5, 0.5, 0.183]], "relaxed_in": "r²SCAN", "starting_structure": "a calculated one from the Alexandria database"}, "ground_state": {"method": "r²SCAN", "program": "our DFT code", "energy_above_hull_meV_per_atom": 55, "magnetic_order": "ferromagnetic", "kind_of_order_is_decided_in_this_method": false}, "notes_on_the_results": {"notes": ["The remaining notes are on the crystal's structure and ground state.", "The magnetic order is undecided, since the lowest states are too close to rank with confidence."]}, "run_times": {"this_property": ["Our DFT code, r²SCAN single point with Bader charges (6 atoms, 1,152 k-points, spin-polarised): 6.8 min on 4 vCPUs (AMD EPYC)."]}}